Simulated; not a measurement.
{"formula": "FeB", "space_group": "I4_1/amd", "property": "surface energy and work function", "of": {"face": "(1 0 1)", "termination": "Fe, with B at 0.41 Å and Fe at 0.72 Å beneath it as cut"}, "method": {"name": "r²SCAN on a slab", "program": "dft", "known_error": "In our r²SCAN tests on four faces of Fe and Ni, work functions were 0.25 to 1.0 eV too low, and Fe's mean surface energy matched measurement; other magnets' are untested."}, "notes": ["The slab was started in the crystal's magnetic order, and no other was tried at the face.", "The surface stress is rough: in our test on one face of a metal, it went from 0.8 to 1.9 N/m with the mesh and the thickness.", "The moments are sizes, for each element's outermost atoms, however deep those lie. Each is within a sphere whose radius is about 0.4 of its atom's shortest bond, so a change in that bond at the face changes the value by that alone.", "The cut breaks 48.3 Fe–Fe (2.60 to 2.92 Å), 43.9 Fe–B (2.16 to 2.19 Å) and 4.4 B–B (1.77 Å) bonds per nm², for the two new faces together.", "The slab is bare and stoichiometric. A learned potential (PET-OMat) chose its cut and starting positions, from which r²SCAN relaxed it. A reconstruction may have been missed, and no other thickness was tried.", "The remaining notes are on the crystal's structure and ground state.", "r²SCAN puts the magnetic metals Cr, Fe and Co too low in energy beside many of their compounds, so one that has been made can seem unstable, most of all where that element is among its competing phases.", "r²SCAN can give a metal moments that are too large, or that the real one lacks, and can choose the wrong order."], "structure": {"origin_choice": 2, "cell": {"a": 2.919, "c": 15.321}, "sites": [["Fe", "8e", 0, 0.25, 0.0736], ["B", "8e", 0, 0.25, 0.2173]], "relaxed_in": "r²SCAN", "starting_structure": "a calculated one from the Open Quantum Materials Database", "slab": {"atoms": 32, "thickness_A": 11.5, "surface_cell": {"a": 2.92, "b": 7.93, "gamma": 100.6}}}, "values": {"surface_energy_J_per_m2": 2.97, "work_function_eV": 4.29, "tensile_surface_stress_averaged_over_directions_N_per_m": 1.9, "outer_atoms_move_out_from_slab_middle_A": {"Fe": -0.18}, "moment_within_spheres_of_topmost_atoms_μB": {"Fe": 2.29}, "their_moment_within_spheres_in_the_crystal_μB": {"Fe": 2.19}}, "measured": ["Measured on FeB (Pnma): work function 3.6 eV."], "ground_state": {"method": "r²SCAN", "program": "dft", "energy_above_hull_meV_per_atom": 8, "magnetic_order": "ferromagnetic"}, "notes_on_the_results": {"notes": ["The remaining notes are on the crystal's structure and ground state.", "The crystal lies 8 meV per atom above another structure of this formula, one from the Materials Project in space group Cmcm."]}, "run_times": {"this_property": ["The learned potential PET-OMat, first guess at the structure, which DFT may not use (8 atoms): 7 s on 4 vCPUs (Intel Xeon).", "The learned potential PET-OMat, screening and relaxations of candidate slabs, 3 runs (at most 96 atoms): from 22 s (1 face) to 2.3 min (12 faces) on 16 vCPUs (AMD EPYC), summing to 3.6 min.", "r²SCAN relaxation in a fixed cell, 3 runs (spin-polarised, cell with vacuum): from 20 s (16 atoms, 169 k-points, 11 steps) to 2.4 min (32 atoms, 65 k-points, 5 steps) on 16 vCPUs, summing to 4.7 min.", "r²SCAN single point, 6 runs (spin-polarised): from 14 s (8 atoms, 3,249 k-points) to 2.4 min (32 atoms, 133 k-points, cell with vacuum) on 16 vCPUs, summing to 5.1 min.", "Together these used 3.6 vCPU-hours.", "These runs were for 3 cuts of its faces together."]}}